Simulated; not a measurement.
{"formula": "CaPuV2O8", "space_group": "I-4m2", "property": "orbital make-up of the electronic states", "method": {"name": "r²SCAN+U (U = 1 eV on Pu and 1 eV on V), with Löwdin's projections of the states", "program": "dft", "known_error": "We haven't tested it with a U on an f shell, and without a U another choice of orbitals often changes a share by 10 to 60% of itself, and typically moves a centre by 0.1 eV, or by 0.3 for an early metal's d and 0.7 for a metal's p."}, "notes": ["The DFT code projects the states on free atoms' orbitals, made orthogonal by Löwdin's method, and our own script averages over energy, so counts and shares are approximate.", "A shell's centre is the mean energy of the middle 80% of its filled states, over all its element's atoms, and its marks are the means around their 10% and 90% points. Its count includes its share of the bonds, so a formally empty shell has one too.", "What a shell has below the lowest energy that is counted, as in the 2s bands of N, O and F, is left out, so its count can be short.", "Energies are from the valence-band top, and states are counted down to −12 eV. A shell may have gaps between its marks, so its centre is a mean and needn't be a level. Weight in a distant band can pull a mark far out, and the centre too.", "The U lowers the filled states of the shell that it acts on and raises the empty ones, so these figures depend on its size.", "In reality the 5f states of Pu are much changed by spin–orbit coupling and by correlation, which are left out, so their figures are only a rough guide.", "The shares of the highest filled and the lowest empty state are means over any states that are degenerate with them. Those within 0.3 eV can differ, since a flatter band nearby can outweigh that state.", "The rest of the states lies in shells that aren't named, such as most elements' outer s, or in no orbital, as between the atoms. Most metals' empty p shells aren't projected on, so their neighbours' counts and shares take in part of that weight.", "The empty d shell of Ca is projected on for the shares, and not for the counts.", "The d shells of Ca and Pu are wide enough to take in part of the neighbours' states, so their weight in the filled states can be too high.", "The remaining notes are on the crystal's structure and ground state.", "r²SCAN+U can choose the wrong magnetic order, or give one to a crystal that really has none."], "caution": "The crystal's structure or ground state is in some doubt; see the notes after the results.", "structure": {"cell": {"a": 7.192, "c": 6.316}, "sites": [["Ca", "2a", 0, 0, 0], ["Pu", "2c", 0, 0.5, 0.25], ["V", "2b", 0, 0, 0.5], ["V", "2d", 0, 0.5, 0.75], ["O", "8i", 0.1873, 0, 0.6666], ["O", "8i", 0.3216, 0, 0.0714]], "relaxed_in": "r²SCAN+U (U = 1 eV on Pu and 1 eV on V)", "starting_structure": "a calculated one from the Alexandria database"}, "values": {"filled_shells": {"Pu 6d": {"electrons_per_atom": 1.3, "centre_eV": -3.07, "lower_mark_eV": -4.0, "upper_mark_eV": -1.4}, "Pu 5f": {"electrons_per_atom": 4.6, "centre_eV": -1.23, "lower_mark_eV": -3.0, "upper_mark_eV": -0.2}, "V 3d": {"electrons_per_atom": 2.9, "centre_eV": -3.1, "lower_mark_eV": -4.0, "upper_mark_eV": -1.8}, "O 2p": {"electrons_per_atom": 4.8, "centre_eV": -2.08, "lower_mark_eV": -3.8, "upper_mark_eV": -0.5}}, "shares_within_0.3_eV_of_the_valence_band_top_percent": {"O 2p": 64, "Pu 5f": 31, "V 3d": 1, "the rest": 2}, "shares_within_0.3_eV_of_the_conduction_band_bottom_percent": {"Pu 5f": 86, "O 2p": 8, "V 3d": 3, "Pu 6d": 1, "the rest": 2}, "shares_of_the_highest_filled_state_percent": {"O 2p": 65, "Pu 5f": 30, "V 3d": 1, "the rest": 3}, "shares_of_the_lowest_empty_state_percent": {"Pu 5f": 90, "V 3d": 5, "O 2p": 2, "the rest": 3}, "other_spins_edge_below_the_valence_band_top_eV": 0.2, "other_spins_edge_above_the_conduction_band_bottom_eV": 0.94, "top_and_bottom_have_opposite_spins": false}, "ground_state": {"method": "r²SCAN+U", "program": "dft", "energy_above_hull_meV_per_atom": 0, "magnetic_order": "ferromagnetic", "kind_of_order_is_decided_in_this_method": false}, "notes_on_the_results": {"notes": ["The remaining notes are on the crystal's structure and ground state.", "The ground state's moments on plutonium are the spins alone, without the orbital moments that spin–orbit coupling brings. The real moments on plutonium, and their order, may be quite different, or they may vanish.", "The magnetic order is undecided, since the lowest states are too close to rank with confidence.", "An order of the f orbitals strains the crystal by up to 0.2% and shifts atoms by up to 0.04 Å, which is averaged out in the structure that is given.", "The electrons with a U may settle in several states, and this is the lowest that a search found in this cell."]}, "run_times": {"this_property": ["r²SCAN+U single point with density of states, 2 runs (12 atoms, 6×6×6 k-mesh, 12×12×12 k-mesh for the density of states, spin-polarised): 3.1 to 3.5 min each on 16 vCPUs (Intel Xeon).", "Of these, the runs added for the analysis of the shells (methods run: r²SCAN+U) used 49 vCPU-minutes.", "Of these, the runs added for the analysis of the band edges (methods run: r²SCAN+U) used 56 vCPU-minutes.", "A calculation may also rest on runs that weren't added for it."]}}